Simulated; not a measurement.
{"formula": "CaMgIn2", "space_group": "Fm-3m", "property": "relaxed structure and formation energy", "method": {"name": "r²SCAN", "program": "dft", "known_error": "On alloys and other crystals with few anions or none in our tests, it missed measured formation enthalpies by 0.05 eV per atom and volumes by 1.5% on average. Its competing phases and elements may have used any of our builds. Put on one zero, their energies agreed within 0.13 meV per atom in nine of ten, but about one magnetic run in fifty ended in another state."}, "notes": ["A learned potential took the relaxation's first steps, and DFT finished it. No distortion of lower symmetry was looked for, except any that an order of spins or orbitals brings, so the crystal may be unstable against one.", "The hull is built from a list of measured and predicted phases of these elements, in the same method. Most of those were relaxed by a learned potential and then loosely by DFT, which in a few left the potential's cell as it was.", "The states at the Fermi level are averaged over about 0.1 eV.", "The formation energy is relative to fcc Ca, hcp Mg and tetragonal In.", "Our list of phases has no other structure of this formula, so none was compared."], "structure": {"cell": {"a": 7.384}, "sites": [["Ca", "4a", 0, 0, 0], ["Mg", "4b", 0.5, 0.5, 0.5], ["In", "8c", 0.25, 0.25, 0.25]], "relaxed_in": "r²SCAN", "before_relaxation": {"source": "a calculated one from the Alexandria database", "space_group": "Fm-3m", "cell": {"a": 7.432}, "sites": [["Ca", "4a", 0, 0, 0], ["Mg", "4b", 0.5, 0.5, 0.5], ["In", "8c", 0.25, 0.25, 0.25]]}}, "values": {"formation_energy_eV_per_atom": -0.375, "energy_above_hull_meV_per_atom": 70, "cohesive_energy_eV_per_atom": 2.52, "band_gap_eV": 0.0, "states_at_fermi_level_per_eV_per_atom": 0.28, "unenhanced_sommerfeld_coefficient_mJ_per_K2_per_mol_of_atoms": 0.66, "density_g_per_cm3": 4.85, "volume_Å3_per_atom": 25.17, "magnetic_order": "none", "dimensions_of_bonding": 3, "is_polar": false, "nearest_neighbours_Å": {"Ca–In": 3.2, "Mg–In": 3.2}, "neighbours": {"Ca": "8 In at 3.20 Å and 6 Mg at 3.69 Å", "Mg": "8 In at 3.20 Å and 6 Ca at 3.69 Å", "In": "4 Mg at 3.20 Å, 4 Ca at 3.20 Å and 6 In at 3.69 Å"}, "lowest_mixture_of_other_formulas": [{"formula": "CaIn2", "space_group": "P6_3/mmc", "share_of_atoms": 0.75, "formation_energy_eV_per_atom": -0.594, "structure_is_from": "the Materials Project"}, {"formula": "Mg", "share_of_atoms": 0.25}], "energy_above_that_mixture_meV_per_atom": 70}, "notes_on_the_results": {"notes": ["The relaxed crystal is itself among the listed phases, one built by analogy with a form of CaMgTl₂.", "No moments survive from a start with parallel spins.", "It has no gap, as the valence and conduction bands overlap, by at least 0.38 eV."]}, "run_times": {"relaxation_and_ground_state": ["The learned potential PET-MAD, first guess at the structure, which DFT may not use (4 atoms): 14 s on 4 vCPUs (AMD EPYC).", "r²SCAN single point, 4 runs (4 atoms): from 4 s (5×5×5 k-mesh, light settings) to 6 s (5×5×5 k-mesh, spin-polarised) on 4 vCPUs (AMD EPYC), summing to 20 s.", "r²SCAN relaxation, 2 runs (4 atoms, 4 steps): 7 s (6×6×6 k-mesh) and 13 s (13×13×13 k-mesh) on 4 vCPUs (AMD EPYC).", "r²SCAN single point with band energies, 4 runs (4 atoms, 432 k-points): from 6 s (bands at 45 k-points) to 11 s (bands at 257 k-points) on 4 vCPUs (AMD EPYC), summing to 32 s.", "Together these used 5.7 vCPU-minutes."]}}